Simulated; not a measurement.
{"formula": "RbAcSnS4", "space_group": "P2_1/m", "property": "band gap under pressure", "method": {"name": "r²SCAN+rVV10, from cells of slightly less and more volume with the shape and atoms relaxed, at 0 K", "program": "dft", "known_error": "In our tests of r²SCAN on nine mostly stiff crystals without moments, the gap's dE/d ln V was on average 1.0 eV from the measured one and its dE/dP 7 meV per GPa, though a soft crystal's error per GPa can be many times that."}, "notes": ["The slopes leave out spin–orbit coupling, which can change them.", "The remaining notes are on the crystal's structure and ground state.", "The gap in r²SCAN+rVV10 is typically 20 to 30% too narrow, by our tests."], "caution": "Some of these results are doubtful; see the notes after them.", "values": {"gap_slope_with_pressure_meV_per_GPa": -65.7, "gap_slope_with_log_volume_eV": 1.46, "least_direct_gap_slope_with_log_volume_eV": 0.69, "hydrostatic_bulk_modulus_GPa": 22.2}, "structure": {"cell": {"a": 7.062, "b": 6.893, "c": 9.044, "beta": 107.61}, "sites": [["Rb", "2e", 0.2344, 0.25, 0.4367], ["Ac", "2e", 0.2656, 0.25, 0.9427], ["Sn", "2e", 0.719, 0.25, 0.8118], ["S", "2e", 0.9208, 0.25, 0.0787], ["S", "2e", 0.9213, 0.25, 0.6471], ["S", "4f", 0.4904, 0.5135, 0.7781]], "relaxed_in": "r²SCAN+rVV10", "starting_structure": "a calculated one from the Alexandria database"}, "ground_state": {"method": "r²SCAN+rVV10", "program": "dft", "energy_above_hull_meV_per_atom": 14, "band_gap_eV": 2.68, "band_gap_with_spin_orbit_eV": 2.68, "magnetic_order": "none"}, "notes_on_the_results": {"notes": ["With 2% less and more volume (steps of 0.02 in ln V), and the shape and atoms relaxed, the pressure changes by +0.47 and −0.42 GPa, which is a bulk modulus of 22.2 GPa. Each 1% of volume changes a by 0.21%, b by 0.29% and c by 0.44%, and the angles too.", "The r²SCAN+rVV10 gap changes by −31 meV when squeezed and by +27 meV when stretched, so dE/d ln V is 1.46 eV and dE/dP is −65.7 meV per GPa.", "The least direct gap changes by −16 meV when squeezed and by +12 meV when stretched, so its dE/d ln V is 0.69 eV and its dE/dP is −31.2 meV per GPa.", "In this method a strain lowers the structure's energy, so it is mechanically unstable, and these results are for it with its symmetry kept.", "A slope of under 1 eV in the volume is within the method's error, so even its sign is unsure."]}, "run_times": {"this_property": ["r²SCAN+rVV10 relaxation in a fixed cell, 9 runs (14 atoms, 96 k-points): from 43 s (5 steps) to 2.3 min (6 steps) on 16 vCPUs, summing to 12 min.", "r²SCAN+rVV10 single point with band energies, 3 runs (14 atoms, 24 k-points, bands at 37 k-points): 17 to 22 s each on 16 vCPUs (Intel Xeon), summing to 58 s.", "Together these used 3.4 vCPU-hours."]}}